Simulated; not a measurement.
{"formula": "C13H20Br2N4Ni", "space_group": "P-1", "property": "effective masses", "method": {"name": "r²SCAN+rVV10 without spin–orbit coupling or phonons, as the bare bands' conductivity masses, averaged over each edge's carriers at 300 K", "program": "The DFT code and BoltzTraP2 26.3.1"}, "notes": ["A carrier's mass is the harmonic mean over directions.", "The distance to the next band is the least at one k-point, among the states within 0.1 eV of the edge.", "A density-of-states mass is that of one band with both spins which would hold as many carriers.", "The moments are held in their order, which a real crystal may have lost at 300 K. Another order, even of nearly the same energy, can halve or double a heavy mass.", "Values are capped at 50 mₑ. A heavier mass is only rough, and the interpolation's noise can make it far too light.", "Coordinates of k are in the reciprocal axes of the conventional cell.", "The remaining notes are on the crystal's structure and ground state.", "Without a U, the gap in r²SCAN+rVV10 of a compound with moments on an open d shell can be several times too narrow.", "r²SCAN+rVV10 can choose the wrong magnetic order, or give one to a crystal that really has none."], "caution": "Some of these results are doubtful; see the notes after them.", "structure": {"cell": {"a": 8.224, "b": 8.171, "c": 13.741, "alpha": 85.96, "beta": 74.26, "gamma": 60.96}, "sites": [["N", "2i", 0.0117, 0.3009, 0.0913], ["N", "2i", 0.078, 0.7447, 0.6278], ["N", "2i", 0.1581, 0.7045, 0.881], ["N", "2i", 0.2377, 0.6011, 0.65], ["H", "2i", 0.0057, 0.9369, 0.7434], ["H", "2i", -0.0006, 0.8183, 0.1262], ["H", "2i", 0.0285, 0.5396, 0.7847], ["H", "2i", 0.0895, 0.2296, 0.5739], ["H", "2i", 0.1135, 0.034, 0.5123], ["H", "2i", 0.1549, -0.0114, 0.3322], ["H", "2i", 0.1882, 0.3914, 0.1205], ["H", "2i", 0.2352, 0.4456, 0.4372], ["H", "2i", 0.2485, 0.1435, 0.4511], ["H", "2i", 0.2719, 0.2123, 0.2614], ["H", "2i", 0.2841, 0.3774, 0.9462], ["H", "2i", 0.3075, 0.0559, 0.1668], ["H", "2i", 0.324, 0.2037, 0.859], ["H", "2i", 0.3161, 0.8494, 0.0385], ["H", "2i", 0.3832, 0.849, 0.9033], ["H", "2i", 0.3991, 0.1395, 0.9712], ["H", "2i", 0.3897, 0.7007, 0.4194], ["H", "2i", 0.4602, 0.2025, 0.6386], ["H", "2i", 0.4772, 0.6371, 0.963], ["H", "2i", 0.4662, 0.8019, 0.4953], ["Ni", "2i", 0.3582, 0.6294, 0.7488], ["C", "2i", 0.0243, 0.7773, 0.0483], ["C", "2i", 0.0539, 0.6999, 0.5417], ["C", "2i", 0.0678, 0.1082, 0.2945], ["C", "2i", 0.0895, 0.3426, 0.1635], ["C", "2i", 0.096, 0.2563, 0.9906], ["C", "2i", 0.1079, 0.1701, 0.5008], ["C", "2i", 0.1803, 0.7522, 0.9663], ["C", "2i", 0.2052, 0.5217, 0.5065], ["C", "2i", 0.1961, 0.1745, 0.2207], ["C", "2i", 0.2851, 0.2446, 0.9393], ["C", "2i", 0.316, 0.464, 0.576], ["C", "2i", 0.3489, 0.7737, 0.9675], ["C", "2i", 0.4903, 0.2811, 0.5749], ["Br", "2i", 0.357, 0.9187, 0.7015], ["Br", "2i", 0.3454, 0.6078, 0.2279]], "relaxed_in": "r²SCAN+rVV10", "starting_structure": "a measured one from the Crystallography Open Database"}, "values": {"electron_mass_mₑ": "over 50", "electron_masses_by_direction_mₑ": {"at 2° from b": 34, "at 14° from the normal to the bc plane": "over 50", "at 2° from the normal to the ab plane": "over 50"}, "electron_density_of_states_mass_mₑ": 13, "effective_density_of_conduction_states_at_300_K_per_cm3": 1.1e+21, "conduction_bottom_at": "Γ", "distance_to_the_next_conduction_band_of_its_spin_eV": 0.0, "distance_to_the_conduction_bottom_of_the_other_spin_eV": 2.36, "hole_mass_mₑ": 14, "hole_masses_by_direction_mₑ": {"at 6° from [1−10]": 6.2, "at 9° from [110]": 34, "at 9° from the normal to the ab plane": 49}, "hole_density_of_states_mass_mₑ": 5.2, "effective_density_of_valence_states_at_300_K_per_cm3": 3e+20, "valence_top_at": "zone-boundary point k = (0.5, 0.5, 0)", "distance_to_the_next_valence_band_of_its_spin_eV": 0.01, "distance_to_the_valence_top_of_the_other_spin_eV": 0.34}, "ground_state": {"method": "r²SCAN+rVV10", "program": "dft", "energy_above_hull_meV_per_atom": 164, "magnetic_order": "ferromagnetic", "kind_of_order_is_decided_in_this_method": false}, "notes_on_the_results": {"notes": ["Electrons, whose edge lies at Γ: 34.4 mₑ at 2° from b, 240 at 14° from the normal to the bc plane and 510 at 2° from the normal to the ab plane, with a harmonic mean of 85. Their density-of-states mass, that of one band with both spins which would hold as many carriers as all their valleys do, is 12.8 mₑ. At the edge's own wavevector, the next band of its spin lies 0.02 eV higher. Among the states within 0.1 eV of the edge, that vertical distance falls to zero. The other spin's edge lies about 2.36 eV higher.", "The gap of these bands, 1.70 eV, is well under HSE06's, 3.53, but HSE06 can overstate the gaps of such compounds, so either may be the nearer.", "The remaining notes are on the crystal's structure and ground state.", "Its volume ends 7% smaller than in the measured structure from which it began. The calculation leaves out thermal and zero-point expansion.", "The magnetic order is undecided, since the lowest states are too close to rank with confidence."], "on_the_method": {"known_error": "We have no test on magnets or on crystals of molecules or on bands as narrow as its electrons' and holes', whose masses depend strongly on the functional, and whose real carriers often hop as small polarons."}}, "run_times": {"this_property": ["r²SCAN+rVV10 single point with band energies, 5 runs (80 atoms, 60 k-points, spin-polarised): from 1.8 min (bands at 38 k-points) to 9.2 min (bands at 320 k-points) on 16 vCPUs (Intel Xeon), summing to 22 min.", "BoltzTraP2, band interpolation and Boltzmann transport (80 atoms, 11 bands, 126 irreducible k-points): 3 s on 4 vCPUs (AMD EPYC).", "Together these used 5.9 vCPU-hours."]}}